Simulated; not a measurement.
{"formula": "RhV3Te8", "space_group": "C2/m", "property": "Bader charges", "method": {"name": "r²SCAN+rVV10, with Bader's analysis of the density", "program": "our DFT code", "known_error": "In our tests on over 100 crystals, our DFT code's and VASP's mean charges of an element differed by 0.01 e in the median, and by about 0.3 e at most, in perchlorates, where our DFT code's match a calculation with all the electrons."}, "notes": ["Sites are numbered by element in the order of the structure's list, and are given only where an element's atoms differ by 0.05 e or more.", "A Bader charge is not an oxidation state: in a salt it's usually smaller, and in an alloy it also counts how the atoms share the space.", "Our own script averages the atoms' charges, and gives any maximum of the density on a bond between two like atoms of a non-metal or metalloid to those atoms.", "Electrons between the atoms, as in an electride, count as an atom's unless the density has a maximum there.", "The values leave out spin–orbit coupling.", "The remaining notes are on the crystal's structure and ground state.", "r²SCAN+rVV10 can give a metal moments that are too large, or that the real one lacks, and can choose the wrong order."], "caution": "The crystal's structure or ground state is in some doubt; see the notes after the results.", "structure": {"cell": {"a": 12.388, "b": 7.436, "c": 14.075, "beta": 106.42}, "sites": [["Rh", "4i", 0.2249, 0, 0.252], ["V", "4i", 0.262, 0, 0.7498], ["V", "8j", 0.0149, 0.2211, 0.2517], ["Te", "4i", 0.1216, 0, 0.3938], ["Te", "4i", 0.1248, 0, 0.8771], ["Te", "4i", 0.3808, 0, 0.1511], ["Te", "4i", 0.3811, 0, 0.6246], ["Te", "8j", 0.1254, 0.2511, 0.1191], ["Te", "8j", 0.1336, 0.2604, 0.6366]], "relaxed_in": "r²SCAN+rVV10", "starting_structure": "a calculated one from the Alexandria database"}, "values": {"mean_charges_e": {"Rh": -0.24, "V": 1.12, "Te": -0.39}, "charges_of_unlike_sites_e": {"Te1": -0.39, "Te2": -0.55, "Te3": -0.3, "Te4": -0.53, "Te5": -0.36, "Te6": -0.32}, "mean_basin_volumes_Å3": {"Rh": 17.1, "V": 11.2, "Te": 32.5}}, "ground_state": {"method": "r²SCAN+rVV10", "program": "our DFT code", "energy_above_hull_meV_per_atom": 88, "magnetic_order": "antiferromagnetic"}, "notes_on_the_results": {"notes": ["The remaining notes are on the crystal's structure and ground state.", "The crystal's relaxation began in space group R-3m with 12 atoms in the primitive cell, and didn't keep that symmetry.", "Against the structure on which the magnetic orders were first compared, the lowest one's relaxation strains the crystal by up to 2.6% and shifts atoms by up to 0.34 Å."]}, "run_times": {"this_property": ["Our DFT code, r²SCAN+rVV10 single point with Bader charges (48 atoms, 100 k-points, spin-polarised): 9.6 min on 16 vCPUs (AMD EPYC)."]}}